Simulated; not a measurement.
{"formula": "Ag2ZnSnTe4", "space_group": "I-4", "property": "band gap under pressure", "method": {"name": "r²SCAN+rVV10, from cells of slightly less and more volume with the shape and atoms relaxed, at 0 K", "program": "dft", "known_error": "In our tests of r²SCAN on nine mostly stiff crystals without moments, the gap's dE/d ln V was on average 1.0 eV from the measured one and its dE/dP 7 meV per GPa, though a soft crystal's error per GPa can be many times that."}, "notes": ["The remaining notes are on the crystal's structure and ground state.", "The ground state's two gaps alone don't show whether spin–orbit coupling has inverted the bands.", "r²SCAN+rVV10 puts Cu's and Ag's filled d levels too high, so such a compound's gap is typically 0.6 to 1.1 eV too narrow, and can close.", "With spin–orbit coupling a gap in r²SCAN+rVV10 is usually too narrow, unless the bands are inverted, so it needn't be nearer the real one than the gap without."], "caution": "Some of these results are doubtful; see the notes after them.", "values": {"gap_slope_with_pressure_meV_per_GPa": 42.2, "gap_slope_with_log_volume_eV": -1.97, "least_direct_gap_slope_with_log_volume_eV": -1.97, "hydrostatic_bulk_modulus_GPa": 46.7}, "structure": {"cell": {"a": 6.388, "c": 12.38}, "sites": [["Ag", "2a", 0, 0, 0], ["Ag", "2c", 0, 0.5, 0.25], ["Zn", "2b", 0, 0, 0.5], ["Sn", "2d", 0, 0.5, 0.75], ["Te", "8g", 0.241, 0.2419, 0.3806]], "relaxed_in": "r²SCAN+rVV10", "starting_structure": "a calculated one, made by putting other elements into a structure from the Materials Project or the Crystallography Open Database and relaxing it with the learned potential PET-OMat"}, "ground_state": {"method": "r²SCAN+rVV10", "program": "dft", "energy_above_hull_meV_per_atom": 18, "band_gap_eV": 0.43, "band_gap_with_spin_orbit_eV": 0.25, "magnetic_order": "none"}, "notes_on_the_results": {"notes": ["With 2% less and more volume (steps of 0.02 in ln V), and the shape and atoms relaxed, the pressure changes by +0.98 and −0.89 GPa, which is a bulk modulus of 46.7 GPa. Each 1% of volume changes a by 0.32% and c by 0.35%.", "The r²SCAN+rVV10 gap changes by +40 meV when squeezed and by −39 meV when stretched, so dE/d ln V is −1.97 eV and dE/dP is 42.2 meV per GPa.", "The gap stays direct, so the least direct gap has nearly the same slope.", "Spin–orbit coupling may invert the bands, and these values, which leave it out, could then be far off."]}, "run_times": {"this_property": ["r²SCAN+rVV10 relaxation in a fixed cell, 5 runs (8 atoms, 144 k-points): from 8 s to 13 s (both of those: 1 step) on 16 vCPUs (AMD EPYC), summing to 52 s.", "r²SCAN+rVV10 single point with band energies, 3 runs (8 atoms, 5×5×5 k-mesh, bands at 37 k-points): 27 to 29 s each on 4 vCPUs (AMD EPYC), summing to 85 s.", "Together these used 20 vCPU-minutes."]}}